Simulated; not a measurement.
{"formula": "RbLaSi(CN2)4", "space_group": "I-4", "property": "second-order optical susceptibility", "method": {"name": "r²SCAN perturbation theory to third order, for the electrons at low frequency with the ions held", "program": "The DFT code, with our own scripts for the figures over directions", "known_error": "In our tests on 17 crystals with gaps over 1.5 eV in r²SCAN, a main entry was typically 15% from the one measured with infrared light and at worst 3 times it, in NaNO₂, and small entries were far rougher."}, "notes": ["The response has local fields but no excitons, and keeps r²SCAN's own gap, which is about 4.7 eV on its k-mesh, though a mesh can miss the band edges.", "d is half of χ⁽²⁾, in Voigt's notation with x, y and z along a, b and c. Symmetry, and Kleinman's at low frequency, gives the entries that aren't listed, and all change sign in the inverted crystal.", "A powder's d is Kurtz and Perry's root mean square over orientations, which ignores phase matching. The largest d is a size, without its sign.", "Miller's ratio is the powder's d over the cube of the mean linear susceptibility.", "The CN groups are held in one orientation here. In a real crystal such groups often turn or are disordered, which can average their share of the effect away.", "The remaining notes are on the crystal's structure and ground state.", "The gap in r²SCAN is typically 20 to 30% too narrow, by our tests."], "structure": {"cell": {"a": 8.516, "c": 6.865}, "sites": [["Rb", "2a", 0, 0, 0], ["La", "2c", 0, 0.5, 0.25], ["Si", "2d", 0, 0.5, 0.75], ["C", "8g", 0.1896, 0.2759, 0.632], ["N", "8g", 0.0956, 0.6222, 0.9089], ["N", "8g", 0.1566, 0.7446, 0.3338]], "relaxed_in": "r²SCAN", "starting_structure": "a calculated one from the Materials Project"}, "values": {"powder_d_pm_per_V": 0.64, "largest_d_with_pump_and_harmonic_polarised_alike_pm_per_V": 0.87, "light_polarised_for_that_d": "at θ = 55° from z and φ = 37° from x", "d_pm_per_V": {"d14": 0.73, "d31": 0.21}, "refractive_indices_for_light_polarised": {"across c": 1.818, "along c": 1.617}, "miller_ratio_pm_per_V": 0.072}, "ground_state": {"method": "r²SCAN", "program": "dft", "energy_above_hull_meV_per_atom": 23, "magnetic_order": "none"}, "run_times": {"this_property": ["r²SCAN DFPT Raman tensors and χ⁽²⁾ with their ground state (15 atoms, 3×3×3 k-mesh, further k-points of its own for the field's response): 41 s on 16 vCPUs (AMD EPYC)."]}}